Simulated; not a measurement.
{"formula": "Ni3Si", "space_group": "Pm-3m", "property": "relaxed structure and ground state", "method": {"name": "RPBE", "program": "dft", "in_general": "The crystal is relaxed with density functional theory in a plane-wave PAW code, using RPBE, a GGA functional, with spin. DFT starts from a learned potential's guess (PET-MAD or PET-OMat) where that lies near the starting structure, and from the starting structure too where the guess goes far. A few collinear magnetic orders are tried wherever a moment survives, and the relaxation keeps the starting symmetry unless such an order lowers it. All this is at 0 K, for perfectly ordered crystals, without zero-point energy, spin–orbit coupling, a Hubbard U or long-range dispersion forces."}, "values": {"volume_Å3_per_atom": 11.03, "density_g_per_cm3": 7.68, "formation_energy_eV_per_atom": -0.427, "band_gap_eV": 0.0, "magnetic_order": "none"}, "structure": {"cell": {"a": 3.533}, "sites": [["Ni", "3c", 0, 0.5, 0.5], ["Si", "1a", 0, 0, 0]], "relaxed_in": "RPBE", "starting_structure": "a calculated one from the Materials Project", "before_relaxation": {"space_group": "Pm-3m", "cell": {"a": 3.464}, "sites": [["Ni", "3c", 0, 0.5, 0.5], ["Si", "1a", 0, 0, 0]]}}, "notes_on_the_results": {"notes": ["Relaxed Ni₃Si: space group Pm-3m, 4 atoms in the primitive cell, 11.03 Å³ per atom, 7.68 g/cm³", "Neighbours: Ni has 8 Ni at 2.50 Å and 4 Si at 2.50 Å [cuboctahedron]. Si has 12 Ni at 2.50 Å [cuboctahedron]. The shortest Si–Si distance is 3.53 Å.", "Formation energy: −0.427 eV per atom, from ferromagnetic fcc Ni (space group Fm-3m) and Si (space group Fd-3m).", "Magnetism: no moments. No lower state came from starting with parallel spins.", "Band gap (RPBE): none, so it is a metal. The density of states at the Fermi level, averaged over about 0.1 eV, is 0.53 per eV per atom."]}, "run_times": {"this_calculation": ["RPBE single point, 4 runs (4 atoms): from 1 s (686 k-points, light settings) to 5 s (686 k-points, spin-polarised, light settings) on 4 vCPUs, summing to 12 s.", "RPBE relaxation, 2 runs (4 atoms): 7 s (4,394 k-points, 2 steps) and 9 s (864 k-points, 7 steps) on 4 vCPUs.", "RPBE single point with band energies (4 atoms, 11×11×11 k-mesh, bands at 176 k-points): 3 s on 4 vCPUs (AMD EPYC).", "Together these used 2.1 vCPU-minutes."]}}